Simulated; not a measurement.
{"material": "amorphous As₁₅Ge₇Se₇₈", "nominal_atomic_percent": {"As": 15.0, "Ge": 7.0, "Se": 78.0}, "how_its_cells_were_made": "A learned potential (a NEP) cooled 6 melts of about 100 atoms (starting temperature 1200 K) at 0.7 K/ps, under 0.3 GPa, and another, PET-MAD, annealed them. VASP, in r²SCAN+rVV10 without spin, then relaxed each glass's atoms and volume at 0 K. The melts were cooled under a load, which was chosen to bring six trial glasses near their measured densities. So fast a quench leaves more disorder than a real glass has, and the composition may really crystallise or unmix.", "cell": "Number 6 of 6. One cell's values scatter about the glass's.", "atoms_in_the_cell": {"As": 16, "Ge": 7, "Se": 80}, "structure": {"method": "A learned potential's quench, last relaxed in r²SCAN+rVV10 by our DFT code.", "cubic_cell_side_angstrom": 14.644, "positions_angstrom": {"As": [[5.68, 8.78, 6.32], [10.97, 12.46, 2.8], [12.0, 7.65, 1.09], [10.19, 0.96, 7.75], [3.58, 1.86, 9.53], [1.01, 1.4, 3.9], [4.55, 10.41, 9.3], [13.4, 14.54, 6.62], [11.09, 10.1, 11.92], [7.05, 6.26, 3.97], [6.75, 7.92, 0.39], [4.85, 5.72, 13.59], [7.12, 1.15, 3.89], [2.62, 10.44, 2.78], [4.88, 5.16, 6.13], [10.42, 3.22, 12.05]], "Ge": [[10.69, 13.22, 10.53], [11.21, 6.61, 12.46], [12.04, 13.02, 13.86], [3.08, 13.26, 10.9], [7.51, 12.77, 1.87], [1.37, 12.7, 5.2], [11.98, 4.17, 0.4]], "Se": [[11.37, 7.78, 8.05], [3.95, 3.56, 14.27], [6.23, 6.11, 9.34], [5.21, 12.62, 10.04], [0.87, 12.73, 13.41], [4.6, 6.33, 4.02], [1.83, 7.79, 5.15], [11.52, 0.64, 9.75], [12.64, 10.68, 2.86], [1.1, 8.56, 3.06], [4.4, 7.4, 0.64], [2.92, 5.59, 7.43], [11.27, 8.79, 3.06], [11.64, 5.59, 2.28], [8.2, 1.61, 1.81], [12.54, 8.27, 11.39], [6.64, 9.95, 8.22], [14.57, 4.73, 3.53], [12.25, 13.94, 1.38], [7.15, 5.64, 14.27], [12.26, 11.46, 10.32], [2.06, 0.26, 5.74], [4.15, 7.03, 8.9], [13.28, 3.92, 10.07], [1.6, 11.5, 11.53], [7.08, 0.06, 0.47], [8.96, 12.41, 9.13], [0.19, 2.54, 11.11], [9.39, 8.01, 9.1], [7.93, 3.53, 6.41], [0.84, 3.3, 0.2], [0.72, 9.32, 14.25], [7.1, 8.86, 11.75], [4.55, 3.13, 1.9], [13.22, 5.05, 6.52], [5.01, 1.06, 11.38], [7.65, 7.4, 6.05], [1.23, 12.42, 2.84], [2.66, 10.46, 0.34], [9.41, 11.48, 1.25], [10.02, 13.65, 12.79], [0.55, 6.96, 9.72], [9.79, 5.39, 11.01], [13.79, 14.14, 12.66], [14.61, 8.62, 6.5], [8.29, 2.05, 11.92], [10.02, 7.65, 14.25], [0.69, 9.12, 8.62], [7.72, 13.45, 4.13], [11.11, 13.84, 6.41], [7.83, 11.0, 12.73], [5.91, 11.96, 13.56], [7.6, 8.15, 2.66], [2.03, 0.06, 9.31], [12.27, 10.68, 13.98], [12.98, 3.13, 7.83], [13.33, 0.91, 4.41], [4.86, 9.18, 11.44], [2.3, 3.5, 10.83], [9.11, 2.16, 4.85], [13.96, 12.23, 6.27], [6.1, 2.23, 7.02], [13.03, 5.3, 13.26], [3.42, 0.02, 12.78], [2.9, 11.31, 6.34], [7.32, 2.76, 9.94], [5.65, 4.27, 10.75], [4.18, 0.93, 2.03], [1.43, 3.57, 4.95], [5.7, 11.34, 1.23], [1.14, 5.25, 1.65], [8.14, 14.45, 8.34], [5.96, 10.37, 4.47], [9.84, 3.48, 14.36], [2.21, 7.21, 11.37], [4.94, 12.22, 5.54], [11.13, 6.08, 6.36], [1.28, 7.15, 13.55], [4.4, 2.91, 5.48], [13.46, 2.4, 0.95]]}}, "density": {"method": "The volume that VASP's r²SCAN+rVV10 gave after the learned potential's quench.", "known_error": "It was about 4% under the measured density in 32 chalcogenide glasses and films.", "g_per_cm3": 4.24}, "thermal_conductivity": {"method": "Calculated by the harmonic theory of Allen and Feldman, in r²SCAN+rVV10 without spin, by our plane-wave PAW DFT code. That relaxed the cell's atoms again at its volume, to 0.003 eV/Å, and found its force constants by perturbation theory, at 300 eV and Γ. They were interpolated to 4×4×4 wavevectors. The long-ranged forces of the Born charges are left out in this cell, where the filled and empty levels at that k-point, which may be a defect's, lie within 0.5 eV, and the levels there are smeared by 0.05 eV. A mode's diffusivity sums its couplings to the others by the heat flux, and we gave that sum's delta function a Gaussian's standard deviation of 0.35 meV, which is four spacings of the lower half of the modes. The modes have Bose–Einstein statistics, and the structure is frozen at every temperature. Anharmonicity, the long free paths of sound waves, any electrons' heat and a film's interfaces are left out.", "known_error": "It usually reads low, and it failed its check on changes. For about 35 chalcogenide glasses and films at room temperature, it gave a median of about 0.75 of the measured value, and 0.6 to 1.15 for eight in ten. Most bulk selenides read about 0.7, as did Ge₂Sb₂Te₅, the best-measured film, while one laboratory's films and two Te-rich glasses mostly read high. It followed the changes among bulk Ge–Ga–Se glasses, but among like tellurides it did worse than assuming none. Other temperatures are unchecked, and many such glasses soften or crystallise below 600 K.", "cautions": ["Some of these results are doubtful; see the notes after them."], "at_300_k_w_per_m_k": 0.128, "along_x_y_and_z_at_300_k_w_per_m_k": [0.114, 0.135, 0.136], "by_temperature_w_per_m_k": {"100 K": 0.118, "150 K": 0.124, "200 K": 0.126, "250 K": 0.128, "300 K": 0.128, "400 K": 0.129, "500 K": 0.13, "600 K": 0.13}, "notes_on_the_results": {"cautions": ["In this cell, some interpolated modes away from Γ are imaginary, and are left out."]}}, "run_times": ["r²SCAN+rVV10 relaxation, perturbation theory and Allen–Feldman sums in our DFT code (103 atoms): 1,318 s on 16 vCPUs (AMD EPYC)."]}